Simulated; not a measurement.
{"formula": "Pd3AuO6", "space_group": "Cmmm", "property": "electric field gradients and quadrupole couplings", "method": {"name": "r²SCAN", "program": "dft", "known_error": "These runs use's own PAW data, which differ from the ground state's."}, "notes": ["The gradients are for atoms at rest. Vzz is the tensor's principal value of largest size. A coupling is the size of eQVzz/h, for the isotope's tabulated quadrupole moment Q (Stone, IAEA, INDC(NDS)-0833, 2021). A site's number counts its element's sites in the structure's order.", "Spin–orbit coupling is left out, which can move the gradients at and beside Au. In our tests it moved some heavy elements' by next to nothing, and Bi's in Bi₂Se₃ by over half."], "caution": "Some of these results are doubtful; see the notes after them.", "values": {"sites": {"Pd1": {"Vzz_1e21_V_per_m2": null}, "Pd2": {"Vzz_1e21_V_per_m2": null}, "Au": {"Vzz_1e21_V_per_m2": -19.9, "asymmetry": 0.48, "Vzz_axis": "along a", "isotope": "197Au", "quadrupole_coupling_size_MHz": 263, "highest_NQR_line_MHz": 137}, "O1": {"Vzz_1e21_V_per_m2": -3.2, "asymmetry": 0.56, "isotope": "17O", "quadrupole_coupling_size_MHz": 1.98, "highest_NQR_line_MHz": 0.564}, "O2": {"Vzz_1e21_V_per_m2": -10.8, "asymmetry": 0.0, "isotope": "17O", "quadrupole_coupling_size_MHz": 6.68, "highest_NQR_line_MHz": 2.0}}}, "structure": {"cell": {"a": 7.428, "b": 10.125, "c": 3.101}, "sites": [["Pd", "2a", 0, 0, 0], ["Pd", "4f", 0.25, 0.25, 0.5], ["Au", "2b", 0.5, 0, 0], ["O", "4j", 0, 0.3524, 0.5], ["O", "8p", 0.1956, 0.1306, 0]], "relaxed_in": "r²SCAN", "starting_structure": "a calculated one from the Open Quantum Materials Database"}, "ground_state": {"method": "r²SCAN", "program": "dft", "energy_above_hull_meV_per_atom": 38, "magnetic_order": "none"}, "notes_on_the_results": {"notes": ["In 10²¹ V/m², Vzz comes out as −5.39 (asymmetry 0.26) at Pd1 and +0.59 (asymmetry 0.84) at Pd2. That isn't given as a value, since it's what is left of large parts that cancel, on which our codes have disagreed.", "By Löwdin's projections in the DFT code, Au's d orbitals hold 9.20 electrons, and dxy + dx²−y² − (dxz + dyz)/2 − dz² is −0.54, with z along the axis of Vzz. These counts move charge from anions to cations, so they compare only between sites with like neighbours, and to about 0.03 electron. A positive imbalance makes Vzz more positive, but uneven p orbitals, which aren't counted, often outweigh it.", "The gradient at Au is less sure than the known error says. Those of linear gold(I) were 11 to 38% too small, and those of square-planar gold(III) up to 1.9 mm/s off, most of all where the measured one is near zero.", "At O1 and O2, a coarser mesh of k-points may change the gradient by up to a quarter, or by 0.04 × 10²¹ V/m² where it is small.", "Where the asymmetry is near 1, Vzz's sign and axis say little."]}, "run_times": {"this_property": ["r²SCAN single point with electric field gradients (10 atoms, 3,388 k-points): 70 s on 4 vCPUs (Intel Xeon).", "r²SCAN single point with electric field gradients on a coarser k-mesh as a check (10 atoms, 1,620 k-points): 31 s on 4 vCPUs (Intel Xeon).", "r²SCAN single point (10 atoms, 784 k-points): 31 s on 4 vCPUs (AMD EPYC).", "Together these used 8.8 vCPU-minutes."]}}